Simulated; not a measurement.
{"formula": "Fe2VSe3", "space_group": "P2_1/m", "property": "electric field gradients and quadrupole couplings", "method": {"name": "r²SCAN+rVV10", "program": "dft", "known_error": "In our tests on 74 crystals, none a known magnet or with a U, 83 quadrupole couplings lay typically 10% from the measured ones, but small ones can be far off, and in four salts with nearly degenerate d orbitals Fe's Mössbauer splittings were mostly 1.6 to 3 times too large."}, "notes": ["The gradients are for atoms at rest. Vzz is the tensor's principal value of largest size. A coupling is the size of eQVzz/h, for the isotope's tabulated quadrupole moment Q (Stone, IAEA, INDC(NDS)-0833, 2021). A site's number counts its element's sites in the structure's order.", "The gradients are those of the magnetic state, whose order, uneven filling of the orbitals or slight distortion can give a site a gradient or an asymmetry that the structure's symmetry forbids. Where it makes a site's atoms differ, the largest is given. An NQR line leaves out the hyperfine field of that order, which would split it.", "The remaining notes are on the crystal's structure and ground state.", "r²SCAN's large moments can open a gap in a chalcogenide or pnictide of Fe, Co or Ni that is really a metal, as FeSe is, though a real gap may also be over twice as wide.", "r²SCAN+rVV10 can choose the wrong magnetic order, or give one to a crystal that really has none.", "r²SCAN puts the magnetic metals Cr, Fe and Co too low in energy beside many of their compounds, so this crystal's energy above the hull may be too high."], "caution": "Some of these results are doubtful; see the notes after them.", "values": {"sites": {"Fe1": {"Vzz_1e21_V_per_m2": 3.95, "asymmetry": 0.58}, "Fe2": {"Vzz_1e21_V_per_m2": -6.08, "asymmetry": 0.22}, "V": {"Vzz_1e21_V_per_m2": 2.01, "asymmetry": 0.1, "Vzz_axis": "at 31° to its shortest bond (to Se)", "isotope": "51V", "quadrupole_coupling_size_MHz": 2.53, "highest_NQR_line_MHz": 0.542}, "Se1": {"Vzz_1e21_V_per_m2": -2.85, "asymmetry": 0.99}, "Se2": {"Vzz_1e21_V_per_m2": 8.57, "asymmetry": 0.89}, "Se3": {"Vzz_1e21_V_per_m2": 6.48, "asymmetry": 0.94}}}, "structure": {"cell": {"a": 7.163, "b": 3.6, "c": 9.548, "beta": 100.42}, "sites": [["Fe", "2e", 0.0542, 0.25, 0.435], ["Fe", "2e", 0.616, 0.25, 0.0899], ["V", "2e", 0.2272, 0.25, 0.7106], ["Se", "2e", 0.5701, 0.25, 0.8323], ["Se", "2e", 0.7122, 0.25, 0.4768], ["Se", "2e", 0.9476, 0.25, 0.1756]], "relaxed_in": "r²SCAN+rVV10", "starting_structure": "a calculated one from the Alexandria database"}, "ground_state": {"method": "r²SCAN+rVV10", "program": "dft", "energy_above_hull_meV_per_atom": 41, "magnetic_order": "antiferromagnetic"}, "notes_on_the_results": {"notes": ["By Löwdin's projections, V's d orbitals hold 3.86 electrons, and dxy + dx²−y² − (dxz + dyz)/2 − dz² is +0.11, with z along the axis of Vzz. These counts move charge from anions to cations, so they compare only between sites with like neighbours, and to about 0.03 electron. A positive imbalance makes Vzz more positive, but uneven p orbitals, which aren't counted, often outweigh it.", "Where the asymmetry is near 1, Vzz's sign and axis say little.", "The remaining notes are on the crystal's structure and ground state.", "Against the structure on which the magnetic orders were first compared, the lowest one's relaxation strains the crystal by up to 2.4% and shifts atoms by up to 0.13 Å."]}, "run_times": {"this_property": ["r²SCAN+rVV10 single point with electric field gradients (24 atoms, 80 k-points, spin-polarised): 68 s on 16 vCPUs (AMD EPYC).", "r²SCAN+rVV10 single point (24 atoms, 80 k-points, spin-polarised): 1.9 min on 16 vCPUs (AMD EPYC).", "Together these used 48 vCPU-minutes."]}}